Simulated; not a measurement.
{"formula": "ZnAuF5", "space_group": "P-1", "property": "elastic stiffness", "method": {"name": "r²SCAN, from the stresses under strains of about 1% with the atoms relaxed, at 0 K", "program": "dft", "known_error": "In our tests of r²SCAN on semiconductors and insulators without moments, the bulk modulus was typically 6% from the measured one (167 crystals), and the shear modulus 4%, mostly too high (57)."}, "notes": ["The constants are the independent ones, in Voigt's notation, with x along a and y in the plane of a and b.", "The first three moduli are a polycrystal's, as Hill's means of Reuss's and Voigt's bounds, and they give the sound speeds and the Debye temperature. The hydrostatic bulk modulus is a single crystal's, in the limit of zero pressure. The minimum conductivity is Cahill's estimate of what vibrations alone would carry in the same solid fully disordered, at high temperature, and isn't the crystal's.", "An elastically stable crystal can still have unstable vibrations.", "The values leave out spin–orbit coupling.", "The remaining notes are on the crystal's structure and ground state.", "In our tests on compounds of Rh, Ir, Pd, Pt or Au with oxygen or a halogen, the gap in r²SCAN was typically 30 to 50% narrower than HSE06's, which may itself be too wide."], "caution": "Some of these results are doubtful; see the notes after them.", "structure": {"cell": {"a": 3.826, "b": 4.987, "c": 5.479, "alpha": 91.11, "beta": 98.07, "gamma": 109.31}, "sites": [["Zn", "1a", 0, 0, 0], ["Au", "1g", 0, 0.5, 0.5], ["F", "1d", 0.5, 0, 0], ["F", "2i", 0.1414, 0.3699, 0.8165], ["F", "2i", 0.1875, 0.2345, 0.3429]], "relaxed_in": "r²SCAN", "starting_structure": "a calculated one, made by putting other elements into a structure from the Materials Project or the Crystallography Open Database and relaxing it with the learned potential PET-OMat"}, "values": {"bulk_modulus_GPa": 39.2, "shear_modulus_GPa": 20.1, "young_modulus_GPa": 51.5, "poisson_ratio": 0.28, "elastically_stable": true, "elastic_constants_GPa": {"C11": 143, "C12": 22.1, "C13": 33.2, "C22": 38.2, "C23": 28.8, "C33": 69.1, "C44": 36.0, "C55": 21.6, "C66": 18.1, "C14": 10.5, "C15": -2.9, "C16": -1.4, "C24": -1.9, "C25": -2.8, "C26": -7.0, "C34": 3.7, "C35": -10.8, "C36": -8.8, "C45": -19.2, "C46": -0.9, "C56": 4.7}, "density_g_per_cm3": 6.09, "hydrostatic_bulk_modulus_GPa": 31.9, "bulk_modulus_bounds_GPa": [31.9, 46.5], "shear_modulus_bounds_GPa": [14.0, 26.2], "universal_anisotropy_index": 4.8, "bulk_over_shear_modulus": 1.95, "young_moduli_along_x_y_z_GPa": [117, 24.4, 40.8], "linear_compressibilities_along_x_y_z_per_TPa": [1.89, 23.0, 6.32], "longitudinal_sound_speed_km_per_s": 3.29, "transverse_sound_speed_km_per_s": 1.82, "mean_sound_speed_km_per_s": 2.03, "debye_temperature_K": 251, "minimum_lattice_thermal_conductivity_W_per_m_K": 0.67}, "ground_state": {"method": "r²SCAN", "program": "dft", "energy_above_hull_meV_per_atom": 11, "magnetic_order": "none"}, "notes_on_the_results": {"notes": ["The crystal is so anisotropic that its polycrystal's moduli are only a rough guide."]}, "run_times": {"this_property": ["r²SCAN relaxation in a fixed cell for the elastic constants, 13 runs (7 atoms, 192 k-points): from 5 s to 16 s (both of those: 4 steps) on 16 vCPUs (AMD EPYC), summing to 2.0 min."]}}